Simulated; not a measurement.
{"fragment": "Al(N(CH3)2)F2", "formula": "AlC2H6NF2", "face": "γ-TiAl(110)", "about": "Part of a network of reactions for the thermal atomic layer deposition of TiAl on itself. The slab was cut from the crystal at rev-vdW-DF2's lattice (a = 2.808, c = 4.064 Å), and is 8.4 Å thick, with its lowest 57% of atoms held and Al outermost. Its indices are those of the usual four-atom cell, whose a is √2 times that one. In rev-vdW-DF2 it had the lowest surface energy, by only 1 to 3%, of 8 endings of 5 low-index faces that aren't polar, each in its smallest cell, at chemical potentials midway between those of the film's equilibria with its two neighbouring solids. In rev-vdW-DF2's tests of this slab with Cl, CO and an adatom, a finer k-mesh than the energies' moved an energy of adsorption by up to 0.02 eV (1.3%), a wider cell (where the site was the same) by 0.02 eV (1.4%), and more held layers by 0.09 eV (6.0%), where the percentages are of those energies' mean size. The film is taken to be this form of the crystal, though it may grow in another, or be amorphous. The clean slab has no moment in rev-vdW-DF2, but r²SCAN+rVV10 has a magnetic state that is 5 meV an atom lower, which isn't used.", "method": "Plane-wave PAW DFT. rev-vdW-DF2 made the structures and vibrations, from starts that learned potentials proposed, and r²SCAN+rVV10, optB88-vdW and RPBE are single points on those structures. optB88-vdW is close kin to rev-vdW-DF2, so their agreement shows little, and RPBE has no dispersion, so it binds large fragments too weakly. A star marks what is adsorbed. Each fragment is alone in its cell on a clean face, where a film that grows is crowded and rough. Energies are electronic, with no zero-point energy unless they say so. The slab is Al48Ti36, with its lowest 48 atoms held, in a cell of 1.37 nm² by 25 Å, with a dipole correction. Its k-mesh is 2×2 shifted for structures and 3×3 for energies, which are extrapolated from a Gaussian smearing of 0.2 eV. Each energy had a search for lower electronic states. rev-vdW-DF2's also tested for a magnet, and the other methods have spin only where it found one. Free molecules and solids were relaxed in rev-vdW-DF2 too, in cells and meshes of their own, and each method has one cutoff for them and the slab. Atoms count as bonded within 1.22 times the sum of their covalent radii plus 0.1 Å, and hollows of different stacking aren't told apart. Wavenumbers are with the slab held still, so by the reduced mass the stretch of a bond to one of its atoms is too low, by up to about half where that atom is much the lighter.", "search": "The learned potential PET-MAD relaxed 112 starts, which were made by docking it at random sites. It then tried 96 changes to the lowest. Another learned potential relaxed 144 more starts. DFT relaxed 5 of the proposed structures.", "known_errors": ["Against 9 binding energies of H, O and small molecules on Ru, Rh and Ir, derived from measurements, the mean absolute error was 0.33 eV (29% of the mean size) in rev-vdW-DF2, 0.49 (43%) in r²SCAN+rVV10, 0.33 (29%) in optB88-vdW and 0.29 (25%) in RPBE. In rev-vdW-DF2, all of them were too strong. RPBE's error is mostly that of NH₃ and two alkanes, which it binds too weakly or not at all. In rev-vdW-DF2, 7 differences between them of over 0.2 eV (0.61 on average) were 25% off, and 100% had the right sign. So rev-vdW-DF2 missed our pass mark (0.2 eV and 25%, with differences under 50% off and 85% right in sign). Trends between faces are barely tested. No measured case had a halogen, a precursor or a large ligand, or was on Mo or a compound.", "In all 26 whole reactions that were checked against tabulated enthalpies (of metal halides, carbonyls and RuO₄), all four methods put the way from the gaseous precursor to the film too far uphill, by a mean 1.6 to 1.9 eV a molecule (47% to 57% of the mean size). Their spread doesn't show this error, and how it's shared among the steps is unknown.", "A random 75 early fragments were searched again, about three times as hard and from another seed. In rev-vdW-DF2 that found a state over 0.1 eV lower (3% of a mean formation energy) in 6 of them, by at most 0.8 eV. The larger ones among them had had about 50 to 65 starts on PET-MAD, where later ones have 112."], "first_starts_that_became_something_else_on_PET-MAD": {"Al(N(CH3)2)F* + F*": 6}, "adsorption_energy_eV": {"reaction": "Al(N(CH3)2)F2(g) → Al(N(CH3)2)F2*", "rev-vdW-DF2": -2.52, "r²SCAN+rVV10": -2.81, "optB88-vdW": -2.56, "RPBE": -1.61, "range": "1.20 eV, 51% of their mean size (0.29 eV without RPBE)", "signs": "agree"}, "formation_energy_eV": {"reaction": "Al(solid) + 2 CH4(g) + NH3(g) + 2 HF(g) → Al(N(CH3)2)F2* + 3.5 H2(g)", "rev-vdW-DF2": -3.51, "r²SCAN+rVV10": -3.6, "optB88-vdW": -3.89, "RPBE": -2.01, "range": "1.88 eV, 58% of their mean size (0.38 eV without RPBE)", "signs": "agree"}, "desorption": {"about": "Whole, by detailed balance with an ideal gas, assuming that every collision sticks with no barrier, on 15 sites a nm². It may react sooner. The adsorbate's atoms vibrate harmonically on a rigid slab, with imaginary modes and those under 50 cm⁻¹ raised to that, which understates the entropy of what is loosely bound.", "°C": [200, 300, 400], "rev-vdW-DF2_zero_point_change_on_adsorbing_eV": 0.02, "free_energy_of_adsorption_at_10_Pa_eV": {"rev-vdW-DF2": [-1.1, -0.82, -0.53], "r²SCAN+rVV10": [-1.39, -1.1, -0.82], "optB88-vdW": [-1.14, -0.85, -0.57], "RPBE": [-0.19, 0.1, 0.38]}, "log10_rate_constant_per_s": {"rev-vdW-DF2": [-7.8, -3.3, -0.2], "r²SCAN+rVV10": [-10.9, -5.8, -2.3], "optB88-vdW": [-8.2, -3.7, -0.5], "RPBE": [1.9, 4.7, 6.7], "range": [12.8, 10.5, 9.0], "range_without_RPBE": [3.1, 2.5, 2.1]}}, "in_rev-vdW-DF2": {"bonded": "Al to 4 Al and 1 Ti; N to 1 Al; F to 1 Al", "bonds_to_the_slab_Å": {"Al1–Al(s)": [2.77, 2.79, 3.04, 3.05], "Al1–Ti(s)": [2.8], "N6–Al(s)": [2.01], "F11–Al(s)": [1.89]}, "own_bonds_Å": {"Al1–N6": 1.97, "C2–N6": 1.48, "N6–C7": 1.48, "Al1–F11": 1.85, "Al1–F12": 1.69}, "bader_charge_e": -1.08, "bader_charges_e": {"Al1": 1.66, "C2": 0.3, "N6": -1.51, "C7": 0.29, "F11": -0.97, "F12": -0.89}, "work_function_eV": {"clean": 4.29, "with_it": 4.34}, "d_band_centre_of_the_bonded_atoms_when_clean_eV": 1.13, "largest_move_of_a_slab_atom_Å": 0.23, "wavenumbers_cm-1": "74 85 89 120 147 168 181 197 212 232 269 279 320 361 448 471 504 739 884 1022 1078 1093 1139 1207 1386 1415 1418 1437 1439 1454 2894 2906 2952 2969 2984 3001", "poses_and_their_eV_above_it_on_the_structures_mesh": [["Al to 4 Al and 1 Ti; N to 1 Al; F to 1 Al", 0.0], ["Al to 4 Al and 1 Ti; N to 1 Al; F to 1 Al", 0.09], ["Al to 4 Al and 1 Ti; N to 1 Al; F to 1 Al (×2)", 0.13]], "structure_Å": "Al1 0.00 0.00 1.54; C2 -2.49 0.33 2.97; H3 -2.77 -0.61 2.48; H4 -2.06 0.09 3.96; H5 -3.42 0.92 3.12; N6 -1.53 1.08 2.14; C7 -1.17 2.34 2.84; H8 -0.44 2.91 2.25; H9 -2.07 2.97 2.99; H10 -0.73 2.12 3.83; F11 1.45 1.08 1.93; F12 0.17 -1.23 2.69; Ti(s) -0.01 -0.17 -1.26; Al(s) 2.07 1.26 0.16; Al(s) -2.08 1.28 0.22; Al(s) -2.06 -1.59 -0.05; Al(s) 2.05 -1.59 -0.03"}, "run_times": ["a search for a fragment's poses with the learned potential PET-MAD (96 atoms): 749 s on 16 vCPUs (AMD EPYC).", "relaxations with a learned potential, and not DFT (96 atoms): 25 s on one shared H100.", "rev-vdW-DF2 relaxation of a slab, 6 runs (84 to 96 atoms): 24 to 335 s each on 16 vCPUs (AMD EPYC, Intel Xeon).", "rev-vdW-DF2 single point on a slab, with a search for lower electronic states, 3 runs (84 to 96 atoms): 22 to 474 s each on 16 vCPUs (AMD EPYC).", "r²SCAN+rVV10 single point on a slab, with a search for lower electronic states, 2 runs (84 to 96 atoms): 85 to 203 s each on 16 vCPUs (AMD EPYC).", "optB88-vdW single point on a slab, with a search for lower electronic states, 2 runs (84 to 96 atoms): 35 to 68 s each on 16 vCPUs (AMD EPYC).", "RPBE single point on a slab, with a search for lower electronic states, 2 runs (84 to 96 atoms): 26 to 67 s each on 16 vCPUs (AMD EPYC).", "rev-vdW-DF2 force constants of an adsorbate by finite differences in the DFT code, 2 runs (96 atoms): 492 to 737 s each on 16 vCPUs (AMD EPYC, Intel Xeon)."]}